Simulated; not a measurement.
{"formula": "TiMn2Co5", "space_group": "I4/mmm", "property": "electric field gradients and quadrupole couplings", "method": {"name": "r²SCAN", "program": "dft", "known_error": "In our tests on 74 crystals, none a known magnet or with a U, 83 quadrupole couplings lay typically 10% from the measured ones, but small ones can be far off, and in four salts with nearly degenerate d orbitals Fe's Mössbauer splittings were mostly 1.6 to 3 times too large."}, "notes": ["The gradients are for atoms at rest. Vzz is the tensor's principal value of largest size. A coupling is the size of eQVzz/h, for the isotope's tabulated quadrupole moment Q (Stone, IAEA, INDC(NDS)-0833, 2021). A site's number counts its element's sites in the structure's order.", "The gradients are those of the magnetic state, whose order, uneven filling of the orbitals or slight distortion can give a site a gradient or an asymmetry that the structure's symmetry forbids. Where it makes a site's atoms differ, the largest is given. An NQR line leaves out the hyperfine field of that order, which would split it.", "The remaining notes are on the crystal's structure and ground state.", "r²SCAN puts the magnetic metals Cr, Fe and Co too low in energy beside many of their compounds, so one that has been made can seem unstable, most of all where that element is among its competing phases.", "r²SCAN can give a metal moments that are too large, or that the real one lacks, and can choose the wrong order."], "caution": "Some of these results are doubtful; see the notes after them.", "values": {"sites": {"Ti": {"Vzz_1e21_V_per_m2": -0.17, "asymmetry": 0.0, "isotope": "49Ti", "quadrupole_coupling_size_MHz": 1.03, "highest_NQR_line_MHz": 0.222}, "Mn": {"Vzz_1e21_V_per_m2": 0.83, "asymmetry": 0.0, "isotope": "55Mn", "quadrupole_coupling_size_MHz": 6.6, "highest_NQR_line_MHz": 1.98}, "Co1": {"Vzz_1e21_V_per_m2": -1.28, "asymmetry": 0.0, "Vzz_axis": "along c", "isotope": "59Co", "quadrupole_coupling_size_MHz": 13.0, "highest_NQR_line_MHz": 2.79}, "Co2": {"Vzz_1e21_V_per_m2": 1.19, "asymmetry": 0.22, "Vzz_axis": "at right angles to c", "isotope": "59Co", "quadrupole_coupling_size_MHz": 12.1, "highest_NQR_line_MHz": 2.58}}}, "structure": {"cell": {"a": 4.075, "c": 11.55}, "sites": [["Ti", "2a", 0, 0, 0], ["Mn", "4e", 0, 0, 0.2528], ["Co", "2b", 0, 0, 0.5], ["Co", "8g", 0, 0.5, 0.1223]], "relaxed_in": "r²SCAN", "starting_structure": "a calculated one from the Alexandria database"}, "ground_state": {"method": "r²SCAN", "program": "dft", "energy_above_hull_meV_per_atom": 42, "magnetic_order": "ferrimagnetic"}, "notes_on_the_results": {"notes": ["By Löwdin's projections, Co1's d orbitals hold 7.67 electrons, and dxy + dx²−y² − (dxz + dyz)/2 − dz² is −0.05, with z along the axis of Vzz; Co2's d orbitals hold 7.81 electrons, and dxy + dx²−y² − (dxz + dyz)/2 − dz² is −0.02, with z along the axis of Vzz. These counts move charge from anions to cations, so they compare only between sites with like neighbours, and to about 0.03 electron. A positive imbalance makes Vzz more positive, but uneven p orbitals, which aren't counted, often outweigh it.", "At Ti and Mn, a coarser mesh of k-points may change the gradient by up to a quarter, or by 0.04 × 10²¹ V/m² where it is small."]}, "run_times": {"this_property": ["r²SCAN single point with electric field gradients, 2 runs (8 atoms, spin-polarised): 33 s (1,944 k-points) and 94 s (4,000 k-points) on 16 vCPUs.", "r²SCAN single point (8 atoms, 864 k-points, spin-polarised): 89 s on 4 vCPUs (Intel Xeon).", "Together these used 40 vCPU-minutes."]}}